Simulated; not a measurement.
{"formula": "K6Yb3P5S20", "space_group": "C2/c", "property": "a calculation that gave no result", "of": "relaxed structure and ground state", "method": {"name": "rVV10", "program": "VASP 6.6.1", "in_general": "The crystal is relaxed with density functional theory in VASP, a plane-wave PAW code, using rVV10, a nonlocal van der Waals functional, with spin. DFT starts from a learned potential's guess (PET-MAD or PET-OMat) where that lies near the starting structure, and from the starting structure too where the guess goes far. A few collinear magnetic orders are tried wherever a moment survives, and the relaxation keeps the starting symmetry unless such an order lowers it. All this is at 0 K, for perfectly ordered crystals, without zero-point energy, spin–orbit coupling or a Hubbard U. VASP gives the energies, forces and stresses, and our own optimiser moves the atoms and the cell, with the stress corrected for the finite cutoff."}, "notes": ["Its times may leave out other runs that it had begun."], "structure": {"relaxed_in": null, "starting_structure": "a measured one from the Crystallography Open Database", "before_relaxation": {"space_group": "C2/c", "cell": {"a": 27.12, "b": 12.551, "c": 25.193, "beta": 118.94}, "sites": [["K", "8f", 0.0308, 0.1786, 0.0217], ["K", "8f", 0.0686, 0.2107, 0.2303], ["K", "8f", 0.0722, 0.2054, 0.732], ["K", "8f", 0.1682, 0.3326, 0.577], ["K", "8f", 0.1779, 0.4018, 0.3624], ["K", "8f", 0.2178, 0.2899, 0.0736], ["Yb", "8f", 0.0141, 0.4903, 0.8775], ["Yb", "8f", 0.125, 0.0062, 0.4374], ["Yb", "8f", 0.2327, 0.0302, 0.2434], ["P", "8f", 0.0674, 0.2624, 0.4078], ["P", "8f", 0.0831, 0.2621, 0.9056], ["P", "8f", 0.1267, 0.4623, 0.69], ["P", "8f", 0.1697, 0.0006, 0.5947], ["P", "8f", 0.1773, 0.0278, 0.3362], ["S", "8f", 0.021, 0.1267, 0.3848], ["S", "8f", 0.0341, 0.1338, 0.8969], ["S", "8f", 0.0454, 0.356, 0.4604], ["S", "8f", 0.0503, 0.3509, 0.332], ["S", "8f", 0.0505, 0.3483, 0.8263], ["S", "8f", 0.0679, 0.3733, 0.6204], ["S", "8f", 0.0821, 0.4445, 0.2177], ["S", "8f", 0.0863, 0.3658, 0.9706], ["S", "8f", 0.0935, 0.0479, 0.5278], ["S", "8f", 0.0951, 0.0302, 0.3158], ["S", "8f", 0.1503, 0.2248, 0.4515], ["S", "8f", 0.1599, 0.2024, 0.9277], ["S", "8f", 0.163, 0.1311, 0.1393], ["S", "8f", 0.1736, 0.4496, 0.1634], ["S", "8f", 0.1819, 0.3695, 0.7601], ["S", "8f", 0.1911, 0.1003, 0.7954], ["S", "8f", 0.1958, 0.1628, 0.3013], ["S", "8f", 0.2087, 0.1166, 0.6585], ["S", "8f", 0.2154, 0.0325, 0.0523], ["S", "8f", 0.2264, 0.0249, 0.4279]]}}, "notes_on_the_results": {"notes": ["It was stopped before it finished."]}, "run_times": {"this_calculation": ["The learned potential PET-MAD, first guess at the structure, which DFT may not use (136 atoms): 44 s on 4 vCPUs (AMD EPYC).", "VASP, rVV10 single point, unfinished, 2 runs (136 atoms, 3 k-points, spin-polarised, light settings): 10 h each on 32 vCPUs.", "Together these used 640 vCPU-hours."]}}